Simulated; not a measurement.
{"material": "A free film of anatase (I4₁/amd) TiO2 with (001) faces, 2 layers of cations thick, at its crystal's own lattice, bare", "series": ["A free film of anatase (I4₁/amd) TiO2 with (001) faces, at its crystal's own lattice, bare. What changes is the thickness."], "method": "Plane-wave PAW DFT in VASP 6.6.1, with static nuclei and a 600 eV cutoff, on a neutral periodic film of Ti2O4 with 14 Å of vacuum and a dipole correction. It was cut from the crystal's r²SCAN+rVV10 structure (indexed on a cell of 3.775, 3.775 and 9.530 Å at 90.0°, 90.0° and 90.0°), with a face of 3.775 × 3.775 Å at 90.0°. Energies are on a 2×3 k-mesh that is shifted off Γ. Levels are on a 4×4 one with Γ, which can miss a band's edge, and so are HSE06's energies, as differences from r²SCAN+rVV10's. One-shot HSE06 is HSE06's energy and levels on r²SCAN+rVV10's orbitals, without self-consistency. There is no vibrational energy, substrate or electrode. The learned potential PET-MAD, with an electrostatic term of ours, relaxed 129 arrangements of a face on 1 cut between the layers of cations, with the inside held, and then 18 whole films. With its steps, r²SCAN+rVV10 relaxed 1 structure. No larger cell was searched, and no other phase unless the film fell into it. Every atom was free, with no symmetry. The other functionals' values are single points on that structure and on its crystal's. By our own marks, a film keeps its phase if at most a twentieth of its middle layers' bonds break, as few are new, and as vectors they lie within 0.35 Å of the crystal's on average. A bond that moves by over 1.2 Å counts as broken.", "known_errors": ["r²SCAN+rVV10's bare surface energies, as means over Wulff shapes, against 17 measured on oxides, nearly all by calorimetry on powders: 28% off on average (our mark is 25%), and 7 are too large in size; the changes between them are 79% off (mark 50%), and 37 of 49 go the right way. This missed our marks. The measurements disagree too: monoclinic ZrO2 has 3.45 J/m² by its heat of solution (Radha et al., 2009), and 1.93 by that of adsorbing water (Drazin and Castro, 2015).", "r²SCAN+rVV10's shifts of the outer atoms, against 18 from diffraction on TiO2, Al2O3, MgO and ZnO: 64% off on average (our mark is 40%), and 12 are too large in size; 16 of 18 have the right sign. This missed our marks.", "The crystals' ionisation energies in HSE06, one-shot or self-consistent, against 9 from photoemission on oxides and GaN: 7% off on average (our mark is 10%), and 3 are too large in size; the changes between them are 71% off (mark 50%), and 24 of 27 go the right way. This missed our marks.", "A search with twice the effort, from another seed, found a lower form, by over 0.02 J/m², in 0 of 40 bare films that keep their phase. The largest gain was 0.00 J/m², or 0% of their mean surface energy.", "The records give the forms so found, but a film with no such start may have missed as much.", "In PBEsol, Quantum ESPRESSO's energies for each area differ from VASP's by 1.1% on average, in 82 of our bare films.", "On average over the 83 of our bare TiO2 films that had both, one-shot HSE06 differs from self-consistent HSE06 by 1.2% in the energy for each area, -0.04 eV (-0.4%) in the ionisation energy and +0.40 eV (+10.1%) in the gap.", "All these functionals put the anatase, brookite and α-PbO₂-type crystals under rutile, but calorimetry has the first two 27 and 7 meV per cation over it (Ranade et al., 2002), so comparisons of TiO2's phases are biased against rutile."], "thickness_at_the_crystal's_density_nm": 0.48, "r²SCAN+rVV10_phase": "Of the 6 bonds that its middle has as cut, it has broken 0, and it has made 0 new. As vectors they lie 0.26 Å from the crystal's. The coordination there is 4.0. So it keeps its phase.", "energies": {"about": "The film's energy over that of its crystal, for the area of its two faces, so it's their mean.", "surface_energy_J_per_m2": {"r²SCAN+rVV10": 1.308, "r²SCAN": 1.14, "PBEsol": 1.068, "LDA": 1.307, "one-shot HSE06": 1.039, "HSE06": 1.052, "spread_as_percent_of_the_main_value": 21}, "the_compound's_usual_phase": "rutile (P4₂/mnm)", "the_film's_energy_over_that_phase's_crystal_meV_per_cation": {"r²SCAN+rVV10": 1159.2, "r²SCAN": 971.1, "PBEsol": 885.9, "LDA": 1126.6, "one-shot HSE06": 833.6, "HSE06": 844.0}, "its_own_crystal's_part_of_that_meV_per_cation": {"r²SCAN+rVV10": -4.3, "r²SCAN": -42.5, "PBEsol": -63.4, "LDA": -35.8, "one-shot HSE06": -90.5, "HSE06": -91.7}}, "r²SCAN+rVV10_stress": {"about": "The film's stress beyond its crystal's, as the mean of its two faces. It's positive where a face would shrink, and x is along the cell's first axis.", "surface_stress_N_per_m": {"xx": -0.76, "yy": 6.43, "xy": -0.01}}, "levels_eV": {"the_top's_vacuum_over_the_bottom's": {"r²SCAN+rVV10": 0.0, "r²SCAN": 0.0, "PBEsol": 0.0, "LDA": 0.0, "HSE06": 0.0}, "about_the_edges": "Against the vacuum beside each face. The film's own edges are its last filled and first empty levels, wherever in the film they lie. The crystal's edges are those of the bulk, placed by the mean potential at the middle layers' cations, so they leave out surface states and confinement.", "the_film's_own_edges": {"r²SCAN+rVV10": {"top": {"ionisation_energy": 6.96, "electron_affinity": 3.96}, "bottom": {"ionisation_energy": 6.96, "electron_affinity": 3.96}, "gap": 3.0}, "one-shot HSE06": {"top": {"ionisation_energy": 7.66, "electron_affinity": 3.03}, "bottom": {"ionisation_energy": 7.67, "electron_affinity": 3.03}, "gap": 4.64}, "HSE06": {"top": {"ionisation_energy": 7.65, "electron_affinity": 3.39}, "bottom": {"ionisation_energy": 7.66, "electron_affinity": 3.39}, "gap": 4.26}}, "the_crystal's_edges": {"r²SCAN+rVV10": {"top": {"ionisation_energy": 6.65, "electron_affinity": 4.1}, "bottom": {"ionisation_energy": 6.65, "electron_affinity": 4.11}, "gap": 2.55}, "one-shot HSE06": {"top": {"ionisation_energy": 7.34, "electron_affinity": 3.28}, "bottom": {"ionisation_energy": 7.34, "electron_affinity": 3.28}, "gap": 4.06}, "HSE06": {"top": {"ionisation_energy": 7.27, "electron_affinity": 3.6}, "bottom": {"ionisation_energy": 7.27, "electron_affinity": 3.6}, "gap": 3.67}}}, "r²SCAN+rVV10_structure": {"about": "Coordinations are Hoppe's effective ones, with their weighted bond lengths. An anion's charge is Bader's, with its hydrogens'. A face's anions are those down to 1.2 Å under its outer layer of cations.", "space_group_within_0.05_A": "P2_1/m", "its_cut_leaves_two_like_faces": true, "the_crystal": {"coordination": 6.0, "bond_A": 1.945, "bader_charge_e": 2.36, "anions": ["4 O on 3 cations at 1.95 Å, -1.18 e"]}, "layers_of_cations_from_the_top": {"coordination": [4.0, 4.0], "bond_A": [1.868, 1.868], "bader_charge_e": [2.26, 2.26]}, "spacings_between_them_A": [2.256], "their_changes_from_the_crystal's_percent": [-5.3], "each_face's_anions_and_any_foreign_ones_inside": {"top": ["1 O on 2 cations at 1.98 Å, -1.08 e", "1 O on 3 cations at 1.93 Å, -1.18 e"], "bottom": ["1 O on 2 cations at 1.98 Å, -1.08 e", "1 O on 3 cations at 1.93 Å, -1.18 e"]}, "cell_A": [[3.775, 0.0, 0.0], [0.0, 3.775, 0.0], [0.0, 0.0, 17.4]], "fractional_positions": {"O": "0.5045 0.5438 0.5989; 0.0046 0.0559 0.5444; 0.5046 0.9366 0.4556; 0.0045 0.4485 0.4011", "Ti": "0.5046 0.9738 0.5649; 0.0046 0.0187 0.4352"}}, "run_times": ["a crystal's r²SCAN+rVV10 relaxation in VASP, with steps from PET-MAD, 2 runs (6 atoms): 218 to 370 s each on 8 vCPUs (AMD EPYC, Intel Xeon).", "a search of the faces with the learned potential PET-MAD, 2 runs (6 atoms): 65 to 82 s each on 16 vCPUs (AMD EPYC, Intel Xeon).", "a film's r²SCAN+rVV10 relaxation in VASP, with steps from PET-MAD (6 atoms): 127 s on 8 vCPUs (AMD EPYC).", "a film's single points in VASP, in r²SCAN+rVV10, r²SCAN, PBEsol and the LDA, with Bader's charges by critic2 (6 atoms): 96 s on 8 vCPUs (AMD EPYC).", "a film's one-shot HSE06 single point in VASP, after one in r²SCAN+rVV10 (6 atoms): 84 s on 8 vCPUs (AMD EPYC).", "a film's HSE06 single point in VASP, after one in r²SCAN+rVV10 (6 atoms): 345 s on 16 vCPUs (AMD EPYC).", "a crystal's single points in VASP, in r²SCAN+rVV10, r²SCAN, PBEsol and the LDA, with Bader's charges by critic2, 3 runs (6 atoms): 78 to 302 s each on 8 vCPUs (AMD EPYC).", "a crystal's one-shot HSE06 single point in VASP, after one in r²SCAN+rVV10, 3 runs (6 atoms): 133 to 351 s each on 8 vCPUs (AMD EPYC).", "a crystal's HSE06 single point in VASP, after one in r²SCAN+rVV10, 2 runs (6 atoms): 1,172 to 1,873 s each on 16 vCPUs (AMD EPYC).", "a crystal's HSE06 single point in VASP, after one in r²SCAN+rVV10 (6 atoms): 2,179 s on 32 vCPUs (AMD EPYC).", "a crystal's r²SCAN+rVV10 relaxation in VASP, with steps from PET-MAD, 2 runs (12 to 24 atoms): 394 to 976 s each on 16 vCPUs (AMD EPYC, Intel Xeon)."]}